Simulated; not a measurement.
{"material": "AlN with Sc on 16.7% of the cation sites, as a (0001) film at +3% biaxial strain", "wanted": "its permittivity, stiffness and piezoelectric constants", "series": ["AlN with n Sc on cation sites, in a cell of 48 formula units, as a film at +3% strain: the number n changes", "AlN with 8 Sc on cation sites, in a cell of 48 formula units, as a film: the strain changes", "AlN with 8 X on cation sites, in a cell of 48 formula units, as a film at +3% strain: the element X changes"], "method": "Plane-wave PAW DFT in our DFT code, at 0 K, in a neutral periodic cell of 48 formula units, Al40Sc8N48, with a smooth cutoff centred at 570 eV (510 in HSE06). Structures were searched with the learned potential PET-MAD, and relaxed on the forces of r²SCAN+rVV10. The cations are in one fixed quasi-random arrangement. The film is a bulk cell with no surfaces, whose plane is held at this strain from the same composition's stress-free wurtzite phase (positive is tensile). Its height is free. Values in r²SCAN, PBEsol and LDA are each relaxed again in that functional, on its own lattice. Gaps are between the last filled and the first empty level on four k-points that include Γ, after a search for lower electronic states, and HSE06's are on the r²SCAN+rVV10 structures. Optical permittivities and Born charges are by perturbation theory, on k-points that our DFT code refines. The ions' harmonic response, the stiffness and the Berry phases are by finite differences on the k-point (¼, ¼, ¼).", "definitions": "Permittivities are relative and at fixed strain, stiffnesses are at fixed field, and piezoelectric constants are the proper ones. All are those of one domain, with no part from moving walls, hopping defects or a change of phase. Axis 3 is c, from a cation to the anion that it bonds along c, and the tensors are averaged about it. d33f = e33/C33 and e31f = e31 − e33·C13/C33 are a clamped film's, kt² = e33²/(e33² + ε₀·ε33·C33), and the sound speed is the longitudinal one at open circuit. Stiffnesses are the slopes of the stress in the strained state, and C13 is that of σ3. The effective polar frequency is that at which one vibration with all the Born charges' strength would give the ions' part of the permittivity. The shifts are means along axis 3, for a field or a strain along it, and linearity is tested only there. Coordinations are Hoppe's effective ones.", "known_errors": ["Mean errors of r²SCAN+rVV10 against measurements at room temperature, with marks that were set beforehand: undoped wurtzites' stiffness, 5% on 15 values (mark 10%); undoped wurtzites' piezoelectric constants, 17% on 6 values (mark 20%); undoped wurtzites' static permittivity, 8% on 5 values (mark 15%); AlScN's stiffness, 5% on 14 values (mark 10%) and 8% on 6 changes with doping (mark 50%); AlScN's piezoelectric constants e, 10% on 11 values (mark 20%) and 22% on 2 changes with doping (mark 50%); AlScN's piezoelectric constants d, 13% on 7 values (mark 30%); d33 in wurtzite alloys other than AlScN, 57% on 4 values (mark 30%), which misses; their gain in d33, 37% on 6 changes with doping (mark 50%); AlN alloys' coupling, 36% on 7 values (mark 30%) and 65% on 2 changes with doping (mark 50%), which misses; AlN alloys' sound speed, 6% on 5 values (mark 7%) and 20% on 3 changes with doping (mark 50%); AlN alloys' static permittivity, 19% on 8 values (mark 20%); wurtzites' optical permittivity, 12% on 11 values (mark 10%) and 37% on 5 changes with doping (mark 50%), which misses.", "For AlN and its alloys alone, the sizes were off by these amounts: static permittivity −35 to +15% (9 values); constants e −13 to +24% (14 values); constants d −22 to +28% (9 values); coupling −4 to +94% (7 values); stiffness −16 to +14% (19 values); optical permittivity −6 to −3% (3 values).", "Most alloys' measured values are films' or resonators', and laboratories differ by up to about half, so that error may not all be the method's. Strained films, GaN's piezoelectric constants and hosts other than AlN, GaN and ZnO weren't checked against measurements.", "Against denser k-meshes, in three alloys, the semilocal permittivities, stiffnesses and e33 moved by 0.2% at most, and the shears' e by under 2%.", "In 8 polar cells VASP, along our DFT code's patterns of shifts, differed on average by 12.6% in the ions' part of ε33, 1.2% in e33 and 0.3% in C33.", "In 12 nitride alloys, the standard deviation between two or three quasi-random arrangements was 0 to 8% in e33, 1 to 12% in d33f and 0 to 5% in ε33."], "phases": {"wurtzite": {"static_permittivity_33": {"r²SCAN+rVV10": 12.54, "r²SCAN": 12.5, "PBEsol": 13.67, "LDA": 13.43}, "static_permittivity_11": {"r²SCAN+rVV10": 9.13, "r²SCAN": 9.18, "PBEsol": 9.65, "LDA": 9.43}, "optical_permittivity_33": {"r²SCAN+rVV10": 4.89, "r²SCAN": 4.87, "PBEsol": 5.37, "LDA": 5.28}, "optical_permittivity_11": {"r²SCAN+rVV10": 4.67, "r²SCAN": 4.65, "PBEsol": 5.07, "LDA": 4.99}, "e33_C_per_m2": {"r²SCAN+rVV10": 2.87, "r²SCAN": 2.78, "PBEsol": 3.09, "LDA": 3.22}, "e31_C_per_m2": {"r²SCAN+rVV10": -0.57, "r²SCAN": -0.53, "PBEsol": -0.63, "LDA": -0.67}, "e15_C_per_m2": {"r²SCAN+rVV10": -0.09, "r²SCAN": -0.08, "PBEsol": -0.11, "LDA": -0.13}, "d33f_pm_per_V": {"r²SCAN+rVV10": 14.02, "r²SCAN": 13.36, "PBEsol": 17.45, "LDA": 17.72}, "e31f_C_per_m2": {"r²SCAN+rVV10": -2.25, "r²SCAN": -2.09, "PBEsol": -2.72, "LDA": -2.93}, "thickness_coupling_kt2_percent": {"r²SCAN+rVV10": 26.6, "r²SCAN": 25.1, "PBEsol": 30.8, "LDA": 32.4}, "C33_GPa": {"r²SCAN+rVV10": 205, "r²SCAN": 208, "PBEsol": 177, "LDA": 182}, "C11_GPa": {"r²SCAN+rVV10": 314, "r²SCAN": 312, "PBEsol": 296, "LDA": 311}, "C12_GPa": {"r²SCAN+rVV10": 117, "r²SCAN": 112, "PBEsol": 116, "LDA": 125}, "C13_GPa": {"r²SCAN+rVV10": 120, "r²SCAN": 117, "PBEsol": 120, "LDA": 128}, "C44_GPa": {"r²SCAN+rVV10": 127, "r²SCAN": 126, "PBEsol": 118, "LDA": 124}, "sound_speed_along_c_km_per_s": {"r²SCAN+rVV10": 9.28, "r²SCAN": 9.29, "PBEsol": 8.89, "LDA": 8.99}, "gap_eV": {"r²SCAN+rVV10": 3.64, "r²SCAN": 3.68, "PBEsol": 3.13, "LDA": 3.08, "HSE06": 4.56}, "lattice_constants_A": {"r²SCAN+rVV10": [3.275, 4.85], "r²SCAN": [3.279, 4.866], "PBEsol": [3.283, 4.834], "LDA": [3.258, 4.786]}, "what_explains_them_in_r²SCAN+rVV10": {"c_over_a": 1.481, "mean_u": 0.4007, "least_and_most_buckling_of_a_column_A": [0.23, 0.53], "volume_per_cation_site_A3": 22.53, "density_g_per_cm3": 3.242, "by_element": {"Al": {"coordination": 4.0, "bond_A": 1.922, "bader_charge_e": 2.49, "born_charge_11_33_e": [2.59, 2.79], "shift_against_N_pm_per_MV_per_cm": 0.28, "shift_against_N_pm_per_percent_of_strain": 1.34}, "Sc": {"coordination": 4.1, "bond_A": 2.099, "bader_charge_e": 1.9, "born_charge_11_33_e": [2.93, 3.35], "shift_against_N_pm_per_MV_per_cm": 0.5, "shift_against_N_pm_per_percent_of_strain": 2.43}, "N": {"coordination": 3.9, "bond_A": 1.94, "bader_charge_e": -2.4, "born_charge_11_33_e": [-2.65, -2.88]}}, "mean_stress_in_the_plane_GPa": 10.3, "effective_polar_frequency_11_33_per_cm": [603, 500], "ions'_part_of_the_permittivity_33": {"linear": 7.65, "between fields of ±1 MV/cm": 7.64}, "with_the_ions_clamped": {"e33_C_per_m2": -0.29, "C33_GPa": 366}, "ions'_part_of_e33_C_per_m2": {"linear": 3.16, "between strains of ±0.5%": 3.17}}}}, "changes": {"from": "AlN with Sc on 16.7% of the cation sites, as a (0001) film at 0% biaxial strain", "the wurtzite phase's static permittivity along c": {"r²SCAN+rVV10": 1.62, "r²SCAN": 1.56, "PBEsol": 2.01, "LDA": 2.01, "methods_agree_on_the_sign": "yes"}, "the wurtzite phase's e33, in C/m²": {"r²SCAN+rVV10": 0.88, "r²SCAN": 0.85, "PBEsol": 1.01, "LDA": 1.04, "methods_agree_on_the_sign": "yes"}, "the wurtzite phase's d33 with its plane clamped, in pm/V": {"r²SCAN+rVV10": 7.05, "r²SCAN": 6.64, "PBEsol": 9.45, "LDA": 9.6, "methods_agree_on_the_sign": "yes"}, "the wurtzite phase's thickness coupling kt², in %": {"r²SCAN+rVV10": 14.1, "r²SCAN": 13.3, "PBEsol": 16.9, "LDA": 17.5, "methods_agree_on_the_sign": "yes"}, "the wurtzite phase's C33, in GPa": {"r²SCAN+rVV10": -80, "r²SCAN": -79, "PBEsol": -83, "LDA": -87, "methods_agree_on_the_sign": "yes"}}, "r²SCAN+rVV10_structure_of_the_wurtzite_phase": {"cell_A": [[9.826, 0.0, 0.0], [0.0, 11.347, 0.0], [0.0, 0.0, 9.699]], "fractional_positions": {"Al": "0.0022 0.0008 0.0019; 0.1642 0.2478 0.0002; 0.9990 0.1632 0.2524; 0.1608 0.4103 0.2505; 0.9951 0.0006 0.5030; 0.1604 0.2497 0.5030; 0.9984 0.1666 0.7512; 0.1622 0.4123 0.7530; 0.0064 0.5033 0.9993; 0.1607 0.7539 0.0010; 0.0031 0.6711 0.2534; 0.1580 0.9200 0.2505; 0.9956 0.4987 0.5049; 0.1575 0.7553 0.5034; 0.9971 0.6674 0.7508; 0.1618 0.9211 0.7536; 0.3295 0.9998 0.0057; 0.4996 0.2507 0.0033; 0.3304 0.1718 0.2492; 0.5039 0.4059 0.2556; 0.5037 0.2440 0.5003; 0.3310 0.1619 0.7534; 0.3318 0.4926 0.0093; 0.4974 0.7532 0.9986; 0.5054 0.9226 0.2534; 0.5088 0.7534 0.5051; 0.4978 0.9187 0.7500; 0.8345 0.2486 0.9998; 0.6690 0.1616 0.2536; 0.6731 0.9987 0.5065; 0.8339 0.2503 0.5033; 0.6685 0.1674 0.7496; 0.8382 0.4180 0.7563; 0.6628 0.4980 0.9976; 0.8429 0.7509 0.0015; 0.8371 0.9193 0.2534; 0.6759 0.5011 0.5061; 0.8344 0.7499 0.5032; 0.6748 0.6711 0.7555; 0.8403 0.9148 0.7504", "Sc": "0.3311 0.0008 0.4864; 0.5010 0.4114 0.7379; 0.3297 0.6721 0.2372; 0.3283 0.4962 0.4810; 0.3296 0.6688 0.7420; 0.6684 0.0000 0.9869; 0.8367 0.4143 0.2382; 0.6685 0.6698 0.2386", "N": "0.9986 0.0030 0.1973; 0.1613 0.2471 0.1957; 0.9973 0.1646 0.4496; 0.1451 0.4082 0.4446; 0.9988 0.0035 0.6984; 0.1645 0.2470 0.7004; 0.9991 0.1658 0.9467; 0.1669 0.4135 0.9502; 0.0156 0.5105 0.1932; 0.1533 0.7616 0.1951; 0.9986 0.6644 0.4505; 0.1484 0.9139 0.4446; 0.0007 0.4999 0.7026; 0.1502 0.7600 0.6992; 0.0020 0.6658 0.9456; 0.1661 0.9194 0.9507; 0.3314 0.0029 0.2091; 0.5023 0.2436 0.2002; 0.3304 0.1831 0.4438; 0.5187 0.4087 0.4572; 0.3292 0.9980 0.7020; 0.4985 0.2310 0.6945; 0.3325 0.1658 0.9519; 0.4958 0.4154 0.9538; 0.3337 0.4819 0.2138; 0.4996 0.7675 0.1920; 0.3327 0.6835 0.4621; 0.5167 0.9142 0.4496; 0.3187 0.4925 0.6944; 0.5153 0.7562 0.7017; 0.3299 0.6625 0.9693; 0.4845 0.9134 0.9447; 0.6701 0.9998 0.2025; 0.8337 0.2349 0.1952; 0.6705 0.1630 0.4514; 0.8342 0.4158 0.4547; 0.6712 0.9995 0.7088; 0.8338 0.2522 0.7004; 0.6663 0.1812 0.9438; 0.8371 0.4178 0.9574; 0.6531 0.4921 0.1916; 0.8485 0.7584 0.1965; 0.6696 0.6654 0.4551; 0.8341 0.9158 0.4516; 0.6822 0.5080 0.7042; 0.8360 0.7514 0.6993; 0.6692 0.6689 0.9567; 0.8497 0.9103 0.9444"}}, "run_times": ["one phase's search with PET-MAD, and its r²SCAN+rVV10 relaxations in our DFT code (96 atoms): 142 s on 4 vCPUs (AMD EPYC).", "one phase's search with PET-MAD, and its r²SCAN+rVV10 relaxations in our DFT code (96 atoms): 111 s on 8 vCPUs (AMD EPYC).", "one phase's r²SCAN+rVV10 relaxations in our DFT code as a clamped film, with starts and steps from PET-MAD (96 atoms): 155 s on 4 vCPUs (AMD EPYC).", "r²SCAN+rVV10 relaxations and responses to fields and strains, for 1 phase, in our DFT code (96 atoms): 868 s on 8 vCPUs (AMD EPYC).", "the phases relaxed again in r²SCAN, in our DFT code, with steps from PET-MAD (96 atoms): 67 s on 4 vCPUs (AMD EPYC).", "r²SCAN relaxations and responses to fields and strains, for 1 phase, in our DFT code (96 atoms): 728 s on 8 vCPUs (AMD EPYC).", "the phases relaxed again in PBEsol, in our DFT code, with steps from PET-MAD (96 atoms): 57 s on 4 vCPUs (AMD EPYC).", "PBEsol relaxations and responses to fields and strains, for 1 phase, in our DFT code (96 atoms): 404 s on 8 vCPUs (AMD EPYC).", "the phases relaxed again in LDA, in our DFT code, with steps from PET-MAD (96 atoms): 57 s on 4 vCPUs (AMD EPYC).", "LDA relaxations and responses to fields and strains, for 1 phase, in our DFT code (96 atoms): 358 s on 8 vCPUs (AMD EPYC).", "HSE06 single points in our DFT code, with a search for lower electronic states (96 atoms): 12 s on one H200."]}